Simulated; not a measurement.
{"material": "Nb₃Ga₂ on 3C-SiC(110)", "family": "contacts to silicon carbide", "design": {"semiconductor": "3C-SiC", "face": "(110)", "contact": "Nb3Ga2"}, "name": "Nb₃Ga₂ on 3C-SiC(110)", "semiconductor": "3C-SiC", "semiconductor_face": "(110)", "contact": "Nb3Ga2", "contact_structure": "relaxed from COD 1523839", "contact_space_group": "P4/mbm", "spin": "none, so any magnetic order is left out", "terminating_element": null, "segregated_element": null, "method": "Periodic cells of alternating semiconductor and contact, each with two interfaces and its own orientation of the contact, which takes the strain. The learned potential PET-MAD chose each cell's endings and arrangement. Our DFT code then relaxed all but the semiconductor's middle in r²SCAN (PAW, 480 eV). A barrier joins r²SCAN's Fermi level to the bulk's HSE06 band edges through the electrostatic potential in that middle, with spin–orbit coupling in the valence edge. It and the interface energy are means of the cell's two interfaces. The interface energy is against the bulk semiconductor and the strained contact, whose strain energy is the learned potential's, at the chemical potentials given, which are in the middle of any range that is left free, and against the pure element for any added atoms. That with no reservoir has each cell at the potentials that favour it least, of those that the two crystals allow. A relaxation has settled once its forces are under 0.12 eV/Å and the next step promises under 0.03 eV, or once they are under 0.35 eV/Å and two steps have gained under 0.03 eV.", "check_against_measurements": {"summary": "This method failed its comparison with measurements on such contacts. Against 8 published barriers of cleanly laid or reacted contacts on bare 6H-SiC, it was 0.39 eV off (root mean square), and 0.18 eV too high on average. Seven more, on oxygen-covered 3C-SiC, were 0.71 eV too low. Over all 15, the difference between two contacts was 0.51 eV off, which is worse than the 0.41 eV of predicting none, and had the right sign in only 12 of 23 pairs that differ by 0.2 eV or more. Most compounds, and interface energies, are unchecked. The calculated gaps are 0.11 to 0.14 eV under the measured ones in Hara's thesis (Kyoto University). So these values are this method's, and aren't known to be a real contact's.", "properties": {}}, "notes": ["with one cell, the barrier is that of the arrangement found, and another search could give a different one", "every interface is clean and at 0 K; the search lets the outer 3 to 4 Å of each crystal mix, which for a reactive metal can take up most or all of the contact, as that may be only 11 Å thick", "the search is short and can miss the lowest arrangement, and the barriers have no image lowering or band bending", "the k-mesh is shifted to leave out the zone's centre, so states at a band's very edge aren't sampled; a negative barrier means that the Fermi level lies in the band, and its size is rough", "VASP supplied the band edges' small steps from the k-mesh to the true extrema, and the spin–orbit shift"], "electron_barrier_eV": 0.53, "hole_barrier_eV": 1.69, "hse06_band_gap_eV": 2.22, "interface_energy_J_per_m2": 2.6, "interface_energy_with_no_reservoir_J_per_m2": 2.77, "values_are": "means over the cells", "cells_without_a_result": 0, "barrier_standard_error_eV": 0.27, "barrier_standard_error_is": "from the 0.27 eV by which such a contact's cells usually scatter", "chemical_potentials_against_the_elements_eV": {"Si": -0.36, "C": -0.36, "Nb": -0.37, "Ga": -0.56}, "cells": [{"contact_face": "(100)", "contact_strains_percent": [-1.5, -6.4], "area_angstrom2": 67.0, "formula": "C66Ga22Nb33Si70", "electron_barrier_eV": 0.53, "hole_barrier_eV": 1.69, "interface_energy_J_per_m2": 2.6, "k_mesh": [4, 4, 1], "largest_force_eV_per_angstrom": 0.078, "relaxation_settled": true, "thickest_mixed_layer_angstrom": 0.0, "contact_atoms": 55, "contact_atoms_over_3.6_angstrom_from_the_semiconductors": 35, "structure_from_the_learned_potential": {"lattice_angstrom": [[-6.157, 4.354, 0.0], [-3.079, -8.707, 0.0], [1.214, -2.103, 34.739]], "species": ["Nb", "Nb", "Nb", "Ga", "Ga", "Ga", "Nb", "Nb", "Nb", "Ga", "Nb", "Nb", "Ga", "Nb", "Ga", "Ga", "Si", "Si", "Si", "C", "Si", "C", "C", "Si", "Si", "Si", "C", "Si", "C", "C", "Si", "Si", "C", "Si", "C", "C", "Si", "C", "Si", "C", "Si", "Si", "C", "C", "Si", "Si", "C", "Si", "C", "Si", "C", "Si", "C", "Si", "C", "Si", "C", "Si", "C", "Si", "C", "Si", "C", "Si", "C", "Si", "C", "Si", "C", "Si", "C", "Si", "C", "Si", "C", "Si", "C", "Si", "C", "Si", "C", "Si", "C", "Si", "C", "Si", "C", "Si", "C", "Si", "C", "Si", "C", "Si", "C", "Si", "C", "Si", "C", "Si", "C", "Si", "C", "Si", "C", "Si", "C", "Si", "C", "Si", "C", "Si", "C", "Si", "C", "Si", "C", "Si", "C", "Si", "C", "Si", "C", "Si", "C", "C", "Si", "C", "Si", "C", "Si", "Si", "C", "C", "Si", "Si", "Si", "C", "C", "Si", "C", "C", "Si", "C", "Si", "C", "Si", "Si", "C", "Si", "C", "Si", "Nb", "Nb", "Nb", "Ga", "Ga", "Ga", "Nb", "Nb", "Nb", "Nb", "Nb", "Nb", "Ga", "Ga", "Ga", "Nb", "Nb", "Nb", "Ga", "Ga", "Ga", "Nb", "Nb", "Nb", "Nb", "Nb", "Nb", "Ga", "Ga", "Ga", "Nb", "Nb", "Nb", "Ga", "Ga", "Ga", "Nb", "Nb", "Nb"], "cartesian_positions_angstrom": [[-6.4, -1.538, -14.378], [-3.224, -7.319, -14.286], [-3.254, -0.098, -14.211], [-2.652, -4.849, -14.056], [-5.74, -6.328, -14.033], [-5.696, 0.957, -14.009], [-3.889, -2.671, -13.236], [-6.878, -4.07, -13.192], [-0.564, -1.148, -13.104], [-5.287, -0.724, -12.123], [-4.457, -5.035, -12.096], [-1.384, -3.594, -12.082], [-1.643, 1.074, -11.993], [-4.33, 2.133, -11.907], [-8.131, -2.036, -11.872], [-2.654, -1.175, -11.529], [-4.613, -2.993, -10.658], [-5.828, 3.955, -10.405], [-6.411, -4.642, -10.236], [-7.753, -3.263, -10.158], [-2.919, -4.554, -10.023], [-1.514, -3.311, -9.942], [-4.524, 1.16, -9.888], [-6.034, 0.117, -9.897], [-2.872, 0.355, -9.671], [-7.693, -2.251, -8.561], [-6.172, 3.287, -8.566], [-1.528, -2.175, -8.481], [-3.109, -5.568, -8.486], [-6.162, -1.111, -8.484], [-4.73, -6.605, -8.461], [-4.577, -2.102, -8.466], [-6.173, -5.397, -8.478], [-4.625, 2.218, -8.412], [-3.029, -1.057, -8.384], [-4.596, -3.264, -6.973], [-3.087, -8.696, -6.984], [-7.694, -3.27, -6.969], [-3.076, -4.386, -6.958], [-1.542, -3.28, -6.942], [-6.148, -4.333, -6.951], [-6.162, -0.008, -6.919], [-4.627, 1.093, -6.893], [-4.626, -7.615, -6.882], [-3.08, 0.01, -6.851], [-4.613, -2.186, -5.392], [-6.154, -5.427, -5.399], [-4.623, 2.191, -5.377], [-6.156, -1.102, -5.393], [-1.538, -2.186, -5.393], [-3.074, -5.44, -5.396], [-4.615, -6.517, -5.373], [-3.081, -1.105, -5.359], [-7.698, -2.186, -5.405], [-6.163, 3.273, -5.419], [-3.079, 0.0, -3.848], [-4.618, -3.265, -3.848], [-6.157, -4.354, -3.848], [-4.618, 1.088, -3.848], [0.0, 0.0, -3.848], [-1.539, -3.265, -3.848], [-3.079, -4.354, -3.848], [-1.539, 1.088, -3.848], [-6.157, 0.0, -3.848], [-7.696, -3.265, -3.848], [-4.618, -6.531, -2.309], [-3.079, -1.088, -2.309], [-4.618, -2.177, -2.309], [-6.157, -5.442, -2.309], [-7.696, -2.177, -2.309], [-6.157, 3.265, -2.309], [-1.539, -2.177, -2.309], [-3.079, -5.442, -2.309], [-4.618, 2.177, -2.309], [-6.157, -1.088, -2.309], [-3.079, -4.354, -0.77], [-1.539, 1.088, -0.77], [-3.079, 0.0, -0.77], [-4.618, -3.265, -0.77], [-6.157, 0.0, -0.77], [-7.696, -3.265, -0.77], [0.0, 0.0, -0.77], [-1.539, -3.265, -0.77], [-6.157, -4.354, -0.77], [-4.618, 1.088, -0.77], [-1.539, -2.177, 0.77], [-3.079, -5.442, 0.77], [-4.618, -6.531, 0.77], [-3.079, -1.088, 0.77], [-4.618, 2.177, 0.77], [-6.157, -1.088, 0.77], [-7.696, -2.177, 0.77], [-6.157, 3.265, 0.77], [-4.618, -2.177, 0.77], [-6.157, -5.442, 0.77], [0.0, 0.0, 2.309], [-1.539, -3.265, 2.309], [-3.079, -4.354, 2.309], [-1.539, 1.088, 2.309], [-6.157, -4.354, 2.309], [-4.618, 1.088, 2.309], [-6.157, 0.0, 2.309], [-7.696, -3.265, 2.309], [-3.079, 0.0, 2.309], [-4.618, -3.265, 2.309], [-7.696, -2.177, 3.848], [-6.157, 3.265, 3.848], [-1.539, -2.177, 3.848], [-3.079, -5.442, 3.848], [-4.618, -2.177, 3.848], [-6.157, -5.442, 3.848], [-4.618, 2.177, 3.848], [-6.157, -1.088, 3.848], [-4.618, -6.531, 3.848], [-3.079, -1.088, 3.848], [-6.163, -0.004, 5.399], [-7.693, -3.267, 5.388], [0.007, 0.001, 5.38], [-1.541, -3.257, 5.41], [-3.079, -0.006, 5.395], [-4.619, -3.252, 5.403], [-6.151, -4.354, 5.378], [-4.619, 1.078, 5.376], [-3.084, -4.345, 5.378], [-1.537, 1.077, 5.394], [-3.082, -5.452, 6.892], [-4.626, 2.158, 6.903], [-6.146, -5.476, 6.9], [-4.604, -6.542, 6.925], [-6.155, 3.253, 6.918], [-7.694, -2.18, 6.94], [-1.544, -2.156, 6.959], [-6.168, -1.089, 6.948], [-3.081, -1.072, 6.959], [-4.614, -2.17, 6.983], [-6.101, -4.281, 8.358], [-3.091, -4.318, 8.38], [-7.665, -3.287, 8.419], [-4.689, 1.044, 8.438], [-9.159, -4.338, 8.43], [-1.554, -3.24, 8.498], [-4.616, -7.638, 8.515], [-3.107, -0.002, 8.512], [-4.588, -3.238, 8.524], [-6.235, -0.068, 8.529], [-6.298, -5.352, 9.849], [-4.729, 2.275, 9.84], [-4.906, -6.587, 10.064], [-6.52, -1.17, 10.073], [-2.304, -5.648, 10.118], [-2.941, -0.867, 10.169], [-1.912, -2.481, 10.219], [-4.648, -2.047, 10.594], [-7.321, -3.446, 10.701], [-0.857, -0.268, 10.898], [-3.18, -4.002, 11.763], [-5.939, 1.765, 11.795], [-6.072, -5.45, 11.922], [-3.501, 0.606, 11.932], [-6.774, -0.656, 12.191], [-3.567, -6.516, 12.26], [-2.001, -2.236, 13.325], [-5.132, -3.622, 13.404], [-8.218, -5.086, 13.432], [-4.517, -1.124, 13.455], [-7.567, -2.6, 13.564], [-1.487, 0.286, 13.564], [-5.699, -6.2, 14.496], [-5.68, 1.067, 14.476], [-2.613, -4.726, 14.49], [-6.84, -3.988, 15.437], [-0.717, -1.103, 15.412], [-3.762, -2.522, 15.386], [-3.176, -7.292, 15.652], [-3.198, -0.024, 15.652], [-6.241, -1.468, 15.646], [-4.7, -4.38, 16.865], [-4.73, 2.87, 16.871], [-1.641, -2.934, 16.884], [-5.306, -6.906, 17.122], [-5.316, 0.364, 17.145], [-2.222, -5.451, 17.132], [-7.231, -3.284, 18.04], [-1.079, -0.396, 18.051], [-4.151, -1.829, 18.044], [-6.082, -5.5, 18.923], [-6.07, 1.782, 18.998], [-2.987, -4.008, 18.948], [-3.589, -6.563, 19.205], [-3.567, 0.692, 19.206], [-6.648, -0.746, 19.208]]}, "structure_relaxed_in_r2scan": {"lattice_angstrom": [[-6.157, 4.354, 0.0], [-3.079, -8.707, 0.0], [1.201, -2.104, 34.815]], "species": ["Nb", "Nb", "Nb", "Ga", "Ga", "Ga", "Nb", "Nb", "Nb", "Ga", "Nb", "Nb", "Ga", "Nb", "Ga", "Ga", "Si", "Si", "Si", "C", "Si", "C", "C", "Si", "Si", "Si", "C", "Si", "C", "C", "Si", "Si", "C", "Si", "C", "C", "Si", "C", "Si", "C", "Si", "Si", "C", "C", "Si", "Si", "C", "Si", "C", "Si", "C", "Si", "C", "Si", "C", "Si", "C", "Si", "C", "Si", "C", "Si", "C", "Si", "C", "Si", "C", "Si", "C", "Si", "C", "Si", "C", "Si", "C", "Si", "C", "Si", "C", "Si", "C", "Si", "C", "Si", "C", "Si", "C", "Si", "C", "Si", "C", "Si", "C", "Si", "C", "Si", "C", "Si", "C", "Si", "C", "Si", "C", "Si", "C", "Si", "C", "Si", "C", "Si", "C", "Si", "C", "Si", "C", "Si", "C", "Si", "C", "Si", "C", "Si", "C", "Si", "C", "C", "Si", "C", "Si", "C", "Si", "Si", "C", "C", "Si", "Si", "Si", "C", "C", "Si", "C", "C", "Si", "C", "Si", "C", "Si", "Si", "C", "Si", "C", "Si", "Nb", "Nb", "Nb", "Ga", "Ga", "Ga", "Nb", "Nb", "Nb", "Nb", "Nb", "Nb", "Ga", "Ga", "Ga", "Nb", "Nb", "Nb", "Ga", "Ga", "Ga", "Nb", "Nb", "Nb", "Nb", "Nb", "Nb", "Ga", "Ga", "Ga", "Nb", "Nb", "Nb", "Ga", "Ga", "Ga", "Nb", "Nb", "Nb"], "cartesian_positions_angstrom": [[-6.368, -1.532, -14.405], [-3.201, -7.324, -14.288], [-3.226, -0.094, -14.196], [-2.626, -4.838, -14.053], [-5.723, -6.309, -14.074], [-5.685, 0.966, -14.014], [-3.86, -2.648, -13.248], [-6.894, -4.041, -13.232], [-0.551, -1.125, -13.096], [-5.309, -0.737, -12.127], [-4.489, -5.03, -12.107], [-1.359, -3.542, -12.069], [-1.664, 1.088, -12.033], [-4.321, 2.153, -11.93], [-8.19, -2.051, -11.853], [-2.693, -1.099, -11.522], [-4.594, -2.976, -10.698], [-5.816, 3.935, -10.41], [-6.411, -4.641, -10.239], [-7.764, -3.256, -10.157], [-2.917, -4.573, -10.041], [-1.505, -3.33, -9.934], [-4.52, 1.174, -9.881], [-6.012, 0.116, -9.913], [-2.886, 0.334, -9.669], [-7.69, -2.244, -8.553], [-6.172, 3.286, -8.559], [-1.528, -2.177, -8.475], [-3.111, -5.562, -8.491], [-6.157, -1.109, -8.486], [-4.731, -6.604, -8.462], [-4.571, -2.107, -8.457], [-6.173, -5.391, -8.477], [-4.625, 2.226, -8.408], [-3.03, -1.058, -8.37], [-4.595, -3.269, -6.963], [-3.09, -8.694, -6.984], [-7.694, -3.269, -6.964], [-3.078, -4.386, -6.955], [-1.542, -3.283, -6.938], [-6.148, -4.333, -6.953], [-6.161, -0.005, -6.923], [-4.623, 1.092, -6.893], [-4.628, -7.614, -6.879], [-3.076, 0.005, -6.847], [-4.612, -2.185, -5.391], [-6.154, -5.428, -5.398], [-4.622, 2.189, -5.378], [-6.156, -1.102, -5.394], [-1.539, -2.186, -5.392], [-3.075, -5.441, -5.394], [-4.615, -6.519, -5.374], [-3.081, -1.104, -5.353], [-7.699, -2.185, -5.406], [-6.163, 3.272, -5.417], [-3.079, 0.0, -3.848], [-4.618, -3.265, -3.848], [-6.157, -4.354, -3.848], [-4.618, 1.088, -3.848], [0.0, 0.0, -3.848], [-1.539, -3.265, -3.848], [-3.079, -4.354, -3.848], [-1.539, 1.088, -3.848], [-6.157, 0.0, -3.848], [-7.696, -3.265, -3.848], [-4.618, -6.531, -2.309], [-3.079, -1.088, -2.309], [-4.618, -2.177, -2.309], [-6.157, -5.442, -2.309], [-7.696, -2.177, -2.309], [-6.157, 3.265, -2.309], [-1.539, -2.177, -2.309], [-3.079, -5.442, -2.309], [-4.618, 2.177, -2.309], [-6.157, -1.088, -2.309], [-3.079, -4.354, -0.77], [-1.539, 1.088, -0.77], [-3.079, 0.0, -0.77], [-4.618, -3.265, -0.77], [-6.157, 0.0, -0.77], [-7.696, -3.265, -0.77], [0.0, 0.0, -0.77], [-1.539, -3.265, -0.77], [-6.157, -4.354, -0.77], [-4.618, 1.088, -0.77], [-1.539, -2.177, 0.77], [-3.079, -5.442, 0.77], [-4.618, -6.531, 0.77], [-3.079, -1.088, 0.77], [-4.618, 2.177, 0.77], [-6.157, -1.088, 0.77], [-7.696, -2.177, 0.77], [-6.157, 3.265, 0.77], [-4.618, -2.177, 0.77], [-6.157, -5.442, 0.77], [0.0, 0.0, 2.309], [-1.539, -3.265, 2.309], [-3.079, -4.354, 2.309], [-1.539, 1.088, 2.309], [-6.157, -4.354, 2.309], [-4.618, 1.088, 2.309], [-6.157, 0.0, 2.309], [-7.696, -3.265, 2.309], [-3.079, 0.0, 2.309], [-4.618, -3.265, 2.309], [-7.696, -2.177, 3.848], [-6.157, 3.265, 3.848], [-1.539, -2.177, 3.848], [-3.079, -5.442, 3.848], [-4.618, -2.177, 3.848], [-6.157, -5.442, 3.848], [-4.618, 2.177, 3.848], [-6.157, -1.088, 3.848], [-4.618, -6.531, 3.848], [-3.079, -1.088, 3.848], [-6.163, -0.003, 5.398], [-7.694, -3.267, 5.385], [0.008, 0.0, 5.385], [-1.542, -3.26, 5.402], [-3.079, -0.003, 5.391], [-4.621, -3.255, 5.397], [-6.155, -4.356, 5.377], [-4.62, 1.08, 5.378], [-3.085, -4.345, 5.373], [-1.534, 1.077, 5.394], [-3.083, -5.447, 6.887], [-4.632, 2.152, 6.914], [-6.15, -5.479, 6.899], [-4.602, -6.533, 6.921], [-6.156, 3.252, 6.921], [-7.698, -2.175, 6.933], [-1.538, -2.159, 6.948], [-6.17, -1.088, 6.944], [-3.078, -1.082, 6.942], [-4.617, -2.167, 6.969], [-6.112, -4.274, 8.345], [-3.092, -4.304, 8.373], [-7.68, -3.297, 8.394], [-4.678, 1.032, 8.441], [-9.168, -4.345, 8.438], [-1.548, -3.239, 8.482], [-4.624, -7.631, 8.508], [-3.105, -0.016, 8.489], [-4.598, -3.231, 8.504], [-6.233, -0.068, 8.524], [-6.279, -5.312, 9.847], [-4.512, 2.088, 9.959], [-4.91, -6.584, 10.062], [-6.58, -1.195, 10.083], [-2.377, -5.605, 10.137], [-2.962, -0.87, 10.162], [-1.898, -2.466, 10.177], [-4.638, -2.054, 10.624], [-7.333, -3.424, 10.651], [-0.869, -0.238, 10.911], [-3.14, -3.965, 11.773], [-5.979, 1.803, 11.795], [-6.037, -5.415, 11.918], [-3.505, 0.62, 11.953], [-6.77, -0.628, 12.138], [-3.542, -6.517, 12.219], [-1.988, -2.229, 13.403], [-5.101, -3.628, 13.449], [-8.197, -5.088, 13.432], [-4.531, -1.109, 13.477], [-7.543, -2.578, 13.544], [-1.473, 0.313, 13.576], [-5.701, -6.173, 14.523], [-5.69, 1.102, 14.504], [-2.613, -4.702, 14.52], [-6.855, -3.954, 15.466], [-0.71, -1.048, 15.454], [-3.772, -2.482, 15.438], [-3.193, -7.218, 15.642], [-3.212, 0.024, 15.646], [-6.262, -1.422, 15.643], [-4.711, -4.332, 16.93], [-4.737, 2.911, 16.93], [-1.646, -2.882, 16.936], [-5.313, -6.883, 17.157], [-5.32, 0.391, 17.176], [-2.222, -5.42, 17.167], [-7.24, -3.26, 18.097], [-1.066, -0.366, 18.096], [-4.153, -1.807, 18.1], [-6.085, -5.484, 18.966], [-6.08, 1.79, 19.05], [-2.968, -3.982, 18.996], [-3.579, -6.543, 19.255], [-3.567, 0.696, 19.26], [-6.642, -0.752, 19.25]]}}], "notes_on_the_results": {"notes": ["the search could add or remove atoms at the chemical potentials given, as if from a reservoir, and the interface energy includes what that gained; had the two crystals been their only source, with pure elements left over, the same cells would give 2.77 J/m², or less if those elements reacted in turn"]}, "run_times": ["structure search with the learned potential PET-MAD (191 atoms): 1,368 s on 16 vCPUs (AMD EPYC).", "r²SCAN relaxation in our DFT code (191 atoms): 439 s on 16 vCPUs (Intel Xeon).", "r²SCAN single point in our DFT code (191 atoms): 1,313 s on 16 vCPUs (Intel Xeon)."]}